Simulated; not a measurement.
{"formula": "HfCo2", "space_group": "Fd-3m", "property": "surface energy and work function", "of": {"face": "(1 1 0)", "terminations": ["HfCo, with Co at 1.22 Å beneath it as cut", "Co, with HfCo at 1.22 Å beneath it as cut"]}, "method": {"name": "r²SCAN on a slab", "program": "dft", "known_error": "In our r²SCAN tests on four faces of Fe and Ni, work functions were 0.25 to 1.0 eV too low, and Fe's mean surface energy matched measurement; other magnets' are untested."}, "notes": ["The slab was started in the crystal's magnetic order, and no other was tried at the face.", "The surface stress is rough: in our test on one face of a metal, it went from 0.8 to 1.9 N/m with the mesh and the thickness.", "The moments are sizes, for each element's outermost atoms, however deep those lie. Each is within a sphere whose radius is about 0.4 of its atom's shortest bond, so a change in that bond at the face changes the value by that alone.", "The cut breaks 41.7 Hf–Co (2.86 Å), 17.9 Co–Co (2.44 Å) and 6.0 Hf–Hf (2.98 Å) bonds per nm², for the two new faces together.", "The slab's two sides differ, so its energy and stress are their means, and any pair of numbers is in the order of the terminations.", "The slab is bare and stoichiometric. A learned potential (PET-OMat) chose its cut and starting positions, from which r²SCAN relaxed it, with its middle held. A reconstruction may have been missed, and no other thickness was tried.", "The values leave out spin–orbit coupling.", "The remaining notes are on the crystal's structure and ground state.", "r²SCAN puts the magnetic metals Cr, Fe and Co too low in energy beside many of their compounds, so one that has been made can seem unstable, most of all where that element is among its competing phases.", "r²SCAN can give a metal moments that are too large, or that the real one lacks, and can choose the wrong order."], "caution": "The crystal's structure or ground state is in some doubt; see the notes after the results.", "structure": {"origin_choice": 2, "cell": {"a": 6.89}, "sites": [["Hf", "8a", 0.125, 0.125, 0.125], ["Co", "16d", 0.5, 0.5, 0.5]], "relaxed_in": "r²SCAN", "starting_structure": "a measured one from the Crystallography Open Database", "slab": {"atoms": 30, "thickness_A": 12.2, "surface_cell": {"a": 4.87, "b": 6.89, "gamma": 90.0}}}, "values": {"mean_surface_energy_J_per_m2": 2.63, "work_function_eV": [3.73, 4.26], "mean_tensile_surface_stress_averaged_over_directions_N_per_m": 1.6, "outer_atoms_move_out_from_slab_middle_A": [{"Hf": -0.05, "Co": -0.29}, {"Co": -0.15}], "moment_within_spheres_of_topmost_atoms_μB": [{"Co": 1.42}, {"Co": 1.74}], "their_moment_within_spheres_in_the_crystal_μB": [{"Co": 1.34}, {"Co": 1.34}]}, "ground_state": {"method": "r²SCAN", "program": "dft", "energy_above_hull_meV_per_atom": 22, "magnetic_order": "ferromagnetic"}, "notes_on_the_results": {"notes": ["Another cut of this face gives 2.63 J/m², as the mean of its two sides.", "Another cut of this face gives 2.63 J/m².", "The remaining notes are on the crystal's structure and ground state.", "Learned potentials relaxed some other structures of this formula and put them higher, and DFT didn't calculate them, so one may still be lower."]}, "run_times": {"this_property": ["The learned potential PET-OMat, first guess at the structure, which DFT may not use (6 atoms): 12 s on 4 vCPUs (AMD EPYC).", "The learned potential PET-OMat, screening and relaxations of candidate slabs, 4 runs (at most 96 atoms): from 35 s (1 face) to 2.2 min (7 faces) on 16 vCPUs, summing to 4.1 min.", "r²SCAN relaxation in a fixed cell, 7 runs (spin-polarised, cell with vacuum): from 67 s (18 atoms, 64 k-points, 5 steps) to 22 min (60 atoms, 24 k-points, 9 steps) on 16 vCPUs (AMD EPYC), summing to 61 min.", "r²SCAN single point, 9 runs (spin-polarised): from 76 s (12 atoms, 1,216 k-points) to 7.0 min (36 atoms, 84 k-points, cell with vacuum) on 16 vCPUs (AMD EPYC), summing to 32 min.", "r²SCAN single point, 3 runs (6 atoms, spin-polarised): from 2.0 min (2,448 k-points) to 5.8 min (2,592 k-points) on 4 vCPUs (AMD EPYC), summing to 10 min.", "r²SCAN single point (60 atoms, 48 k-points, spin-polarised, cell with vacuum): 8.1 min on 32 vCPUs (AMD EPYC).", "Together these used 31 vCPU-hours.", "These runs were for 7 cuts of its faces together."]}}